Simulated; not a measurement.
{"formula": "Ga2SeS2", "space_group": "I4_1md", "property": "surface energy and band edges", "of": {"face": "(1 1 2)", "terminations": ["half a plane of S, with GaSe at 0.13 Å beneath it as cut", "half a plane of S, with Ga at 1.47 Å beneath it as cut"]}, "method": {"name": "r²SCAN+rVV10 on a slab", "program": "dft"}, "notes": ["The cut leaves half of one plane on each side, and a face that ends in a whole plane can have very different values.", "The cut breaks 7.3 Ga–S (2.28 to 2.34 Å) bonds per nm², for the two new faces together.", "The slab's two sides differ, so its energy and stress are their means, and any pair of numbers is in the order of the terminations.", "The slab is bare and stoichiometric. A learned potential (PET-OMat) chose its cut.", "The remaining notes are on the crystal's structure and ground state.", "The gap in r²SCAN+rVV10 is typically 20 to 30% too narrow, by our tests."], "caution": "Some of these results are doubtful; see the notes after them.", "values": {"mean_surface_energy_J_per_m2": null, "ionisation_energy_eV": null, "electron_affinity_eV": null}, "structure": {"cell": {"a": 6.854, "c": 10.354}, "sites": [["Ga", "8b", 0, 0.2292, 0], ["Se", "4a", 0, 0, 0.6108], ["S", "8b", 0, 0.252, 0.2198]], "relaxed_in": "r²SCAN+rVV10", "starting_structure": "a calculated one from the Open Quantum Materials Database", "slab": {"atoms": 100, "thickness_A": 17.7, "surface_cell": {"a": 9.69, "b": 14.18, "gamma": 90.0}}}, "ground_state": {"method": "r²SCAN+rVV10", "program": "dft", "energy_above_hull_meV_per_atom": 9, "magnetic_order": "none"}, "notes_on_the_results": {"notes": ["As cut, the slab has an electric field inside, from a polar cut or from charge that passes between its sides, and it wasn't relaxed. Another termination of this face needn't have one. Such a field tilts a slab's levels, and makes its energy depend on its thickness. So its figures are unreliable, and none is given as a value."], "on_the_method": {"known_error": "None applies, since it gives no value."}}, "run_times": {"this_property": ["The learned potential PET-OMat, first guess at the structure, which DFT may not use (10 atoms): 8 s on 4 vCPUs (AMD EPYC).", "The learned potential PET-OMat, screening and relaxations of candidate slabs, 5 runs (at most 128 atoms): from 1.7 min (1 face) to 6.3 min (12 faces) on 16 vCPUs, summing to 15 min.", "r²SCAN+rVV10 relaxation in a fixed cell, 2 runs (9 k-points, cell with vacuum): 28 s (30 atoms, 6 steps) and 55 s (50 atoms, 7 steps) on 16 vCPUs (AMD EPYC).", "r²SCAN+rVV10 single point, 23 runs: from 13 s (20 atoms, 36 k-points) to 11 min (120 atoms, 20 k-points, cell with vacuum) on 16 vCPUs, summing to 55 min.", "r²SCAN+rVV10 single point, 7 runs: from 12 s (10 atoms, 48 k-points) to 85 s (30 atoms, 4 k-points, cell with vacuum) on 4 vCPUs, summing to 4.0 min.", "r²SCAN+rVV10 single point with band energies (50 atoms, 9 k-points, bands at 20 k-points, cell with vacuum): 81 s on 16 vCPUs (Intel Xeon).", "r²SCAN+rVV10 single point with band energies, 2 runs (10 atoms, bands at 1 k-point): 19 s (3×3×3 k-mesh) and 24 s (75 k-points) on 4 vCPUs (Intel Xeon).", "HSE06 single point with band energies (10 atoms, 75 k-points, bands at 1 k-point): 20 s on 16 vCPUs (AMD EPYC).", "HSE06 single point (30 atoms, 4 k-points, cell with vacuum): 28 s on 16 vCPUs (AMD EPYC).", "Together these used 20 vCPU-hours.", "These runs were for 8 cuts of its faces together."]}}